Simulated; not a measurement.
{"formula": "InF3", "space_group": "R-3c", "property": "an insulator's gap by GW with its levels iterated, and r²SCAN's screening held", "method": {"name": "evGW₀, starting from the crystal as relaxed in r²SCAN", "program": "VASP 6.6.1; our DFT code", "as_run": ["evGW₀, by VASP on top of our DFT code's G₀W₀, on the structure that r²SCAN relaxed in our DFT code, without spin–orbit coupling or phonons. The levels in G are iterated, while the orbitals and the screening stay r²SCAN's."], "by_quantity": ["band gap, least direct gap: evGW₀"], "in_general": "The quasiparticle levels are put back into the Green's function until they reproduce themselves, while the orbitals and the screening stay r²SCAN's. That suits s and p semiconductors, and fails where r²SCAN's bands are poor. Spin–orbit coupling and phonons are left out. On nine simple solids it missed measured gaps, with phonons' effect removed, by 0.1 eV on average and 0.4 at worst. Our DFT code calculates the first step and VASP the further cycles. Our own scripts extrapolate the first step in plane waves and k-points, add the cycles' change, and interpolate onto denser bands."}, "notes": ["evGW₀, by VASP on top of our DFT code's G₀W₀, on the structure that r²SCAN relaxed in our DFT code, without spin–orbit coupling or phonons. The levels in G are iterated, while the orbitals and the screening stay r²SCAN's.", "Spin–orbit coupling on In can narrow the gap by tenths of an eV or more where its p or d states form a band edge, above all a degenerate one."], "values": {"band_gap_by_evGW₀_in_eV": 9.08, "least_direct_gap_by_evGW₀_in_eV": 9.11}, "structure": {"cell": {"a": 5.296, "c": 14.602}, "sites": [["In", "6b", 0, 0, 0], ["F", "18e", 0.3671, 0, 0.25]], "relaxed_in": "r²SCAN", "starting_structure": "a measured one from the Crystallography Open Database"}, "notes_on_the_results": {"notes": ["Band gap by evGW₀: 9.08 eV, indirect, from the zone-boundary point k = (0, 0.5, 1) to Γ. The least direct gap is 9.11 eV, at Γ. Other k-points, in another valley or along a flat band, lie so near an edge in energy that whether the gap is direct is too close to tell. Here k is in the reciprocal axes of the conventional cell.", "Between the two edge states r²SCAN gives a gap of 5.13 eV, one step of GW from it gives 8.56 and evGW₀ gives 9.08.", "One step keeps only the share Z of the correction, 0.80 at the top and 0.87 at the bottom, and iterating the levels restores part of the rest.", "Convergence: the first step is our DFT code's, extrapolated in its k-mesh and basis, with a remainder that is fitted to higher cutoffs in small cells. What the cycles add to it is VASP's, on 16 k-points with the screening cut off at 100 eV. The numerical error is about ±0.12 eV, its largest part from the first step's extrapolations."], "on_the_method": {"caveats": ["The numerical error is about ±0.12 eV, its largest part from the first step's extrapolations."], "uncertainty_of_the_calculation": {"band gap": "0.12 eV"}}}, "run_times": {"this_calculation": ["Our DFT code, G₀W₀@r²SCAN quasiparticle energies with their ground state, 5 runs (8 atoms): from 5 s (4 k-points, 303 bands, 100 eV screening cutoff) to 4.4 min (4×4×4 k-mesh, 303 bands, 100 eV screening cutoff) on 4 vCPUs, summing to 7.0 min.", "Our DFT code, G₀W₀@r²SCAN quasiparticle energies with their ground state (8 atoms, 4 k-points, 2,190 bands, 400 eV screening cutoff): 2.3 min on 16 vCPUs (AMD EPYC).", "Our DFT code, r²SCAN single point with band energies (8 atoms, 108 k-points, bands at 12 k-points): 3 s on 4 vCPUs (AMD EPYC)."]}}